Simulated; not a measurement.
{"formula": "CsEu(BH4)3", "space_group": "P2_12_12", "property": "band gap", "method": {"name": "HSE06, without phonons or spin–orbit coupling", "program": "our DFT code", "known_error": "In our tests on three rock-salt chalcogenides of divalent europium, HSE06's gap was 1 to 1.5 eV narrower than the measured one, and we have no test on its other compounds."}, "notes": ["With divalent europium this gap depends on the code: VASP's is usually about 0.3 eV narrower than our DFT code's.", "HSE06 with spin–orbit coupling isn't set up here for magnets.", "Coordinates of k are in the reciprocal axes of the conventional cell.", "The remaining notes are on the crystal's structure and ground state.", "r²SCAN can make the volume of a compound of divalent Eu 5% too small.", "r²SCAN puts europium's filled 4f states too high, so the real gap may be much wider than r²SCAN's.", "r²SCAN can choose the wrong magnetic order, or give one to a crystal that really has none."], "caution": "The crystal's structure or ground state is in some doubt; see the notes after the results.", "values": {"band_gap_eV": 3.4, "gap_type": "direct", "valence_top_at": "Γ", "conduction_bottom_at": "Γ", "least_direct_gap_eV": 3.4, "band_gap_with_spin_orbit_eV": null}, "structure": {"cell": {"a": 7.811, "b": 8.139, "c": 6.028}, "sites": [["Cs", "2a", 0, 0, 0.0475], ["Eu", "2b", 0, 0.5, 0.4831], ["B", "2b", 0, 0.5, 0.9838], ["B", "4c", 0.19, 0.8121, 0.5653], ["H", "4c", 0.0741, 0.602, 0.0982], ["H", "4c", 0.1062, 0.4292, 0.8691], ["H", "4c", 0.0625, 0.7682, 0.6642], ["H", "4c", 0.1839, 0.2777, 0.323], ["H", "4c", 0.2019, 0.745, 0.3845], ["H", "4c", 0.1799, 0.9608, 0.5391]], "relaxed_in": "r²SCAN", "starting_structure": "a guess, made by putting other elements into another crystal's structure, and relaxing or resizing it with learned potentials"}, "ground_state": {"method": "r²SCAN", "program": "our DFT code", "energy_above_hull_meV_per_atom": 0, "band_gap_eV": 1.35, "magnetic_order": "ferromagnetic", "kind_of_order_is_decided_in_this_method": false}, "notes_on_the_results": {"notes": ["Both edges belong to the majority spin.", "The valence bands are as high at a point near k = (0.17, 0.01, 0.01), to within 0.01 eV.", "The remaining notes are on the crystal's structure and ground state.", "The magnetic order is undecided, since the lowest states are too close to rank with confidence.", "The gap depends on the order: in r²SCAN and on the same k-points, another state, with opposed spins and no net moment, has a gap that is 0.17 eV wider."]}, "run_times": {"this_property": ["Our DFT code, HSE06 single point with band energies (34 atoms, 24 k-points, bands at 5 k-points, spin-polarised): 44 s on 16 vCPUs (AMD EPYC)."]}}